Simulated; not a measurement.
{"material": "amorphous SiO₂/largely crystalline HfO₂ with an oxide layer of 50% Ga and 50% Mo", "family": "dipole layers between amorphous silica and largely crystalline hafnia", "design": {"dopant": "Ga", "codopant": "Mo", "share": 50}, "added_cations_1e14_per_cm2": {"Ga": 3.63, "Mo": 3.63}, "method": "Learned potentials made this structure. NEP89 quenched the two films, and PET-MAD relaxed them, and then, with every mass set to 25 u, melted the middle of the stack at 5000 K, held it at 3200 K for 4.5 ps, cooled it to 1400 K in 9 ps and then to 100 K, and relaxed it. r²SCAN at 500 eV (PAW, Γ point, dipole correction) then relaxed it for up to 12 steps, towards 0.12 eV/Å. Atoms tagged 0 stayed where the potentials put them, and those tagged 2 moved as one body. The undoped stacks' and crystalline oxides' values were calculated beforehand in the DFT code, with the same PAW files. A threshold shift is the vacuum step of a blank, which is the same stack with a layer of HfO₂, less this stack's.", "check_against_measurements": "This method missed its check: for six elements, differences between mean shifts were 0.32 V off, where 0.25 was allowed and predicting no change gives 0.44. That supports a large change's direction, and not its size. The other quantities are unchecked. No measured shift was compared for Ga. No measured shift was compared for Mo.", "limits": "There is no silicon channel, gate metal or fixed charge, and the layer was put at the interface by hand. The potentials have no explicit long-range electrostatics. PET-MAD's energies favour large dipoles more than r²SCAN's do, so it probably exaggerates differences between layers. The slab's free faces can set its gap. The melt's height is fixed by an assumed volume for each oxide, which the added thickness mostly repeats.", "note": "This is one small glass. Its step scatters from glass to glass by 0.6 to 1.2 V, depending on the layer, so only the mean of many is a prediction. A state's shares are as the DFT code divides it among the atoms, and another division would give other shares.", "zero_of_the_shifts": "The blank only adds HfO₂ to HfO₂, which should shift nothing, yet its vacuum step lies 0.26 ± 0.05 V from that of the stack with no layer, for an unknown cause. So the zero of these shifts is unsure by about that much, and those from the blank were mostly more negative than the measured ones.", "threshold_shift_of_all_cells_V": {"mean": -0.004, "standard_error": 0.075, "cells": 128, "mean_from_the_stack_with_no_layer": 0.261}, "r2SCAN": {"vacuum_step_hafnia_less_silica_eV": -1.739, "slab_gap_eV": 2.834, "highest_filled_state_shares": {"O": 0.94, "Si": 0.04, "Hf": 0.0, "Ga": 0.02, "Mo": 0.0}, "lowest_empty_state_shares": {"O": 0.38, "Si": 0.0, "Hf": 0.05, "Ga": 0.01, "Mo": 0.56}, "threshold_shift_V": 0.965, "largest_force_left_eV_per_angstrom": 0.113, "dopants": {"Ga": {"effective_coordination_number": 4.32, "oxygen_bond_angstrom": 1.883, "share_of_its_oxygens_on_Si": 0.47, "share_of_its_oxygens_on_Hf": 0.4}, "Mo": {"effective_coordination_number": 3.8, "oxygen_bond_angstrom": 1.775, "share_of_its_oxygens_on_Si": 0.0, "share_of_its_oxygens_on_Hf": 0.56}}, "Si_O_Si_bridges": 45, "oxygens_on_one_Si": 7, "O_O_bonds": 0}, "structure_from_the_learned_potentials": {"cell_angstrom": [10.5, 10.5, 30.0], "elements": "O O O O O O Si O O O O Si O Si O O O O O O Si Si O O O Si O O Si Si O O Si O O O Si Si O O O Si O Si O Si O O O O O Si Si Si O O Si Si O Si O Si O Si O O O Si O O O Si O O O Hf O O O Hf Hf Hf O O O Hf Hf O O O O O O O O O O O Hf O O Hf O Hf O Hf O O Hf Hf O O Hf O O Hf Hf Hf O O O O O Hf Hf Hf O O O O O O Hf O O O Hf Hf O O Hf Hf O O O O O Ga Mo O O Mo Ga O O Mo O Ga O O O O Ga O O O O O O Mo", "tags": "10001101011011010100010001101011110100110100101110011000110110110010001012112222121121221212222111111221211221212112211222212111121221121112221211111111111111111111111111", "positions_angstrom": [[0.131, 4.603, 12.939], [0.661, 9.747, 8.405], [6.392, 0.08, 6.14], [7.056, 6.276, 8.03], [9.455, 1.39, 12.005], [6.526, 4.638, 9.951], [3.548, 4.322, 8.652], [1.043, 1.263, 13.445], [1.014, 5.761, 5.782], [2.183, 8.453, 10.182], [3.662, 9.246, 12.259], [2.032, 4.522, 6.081], [3.545, 6.823, 11.936], [6.179, 8.783, 9.977], [0.21, 8.219, 6.287], [8.426, 2.13, 9.74], [8.786, 9.761, 7.13], [3.727, 5.292, 9.907], [6.623, 9.384, 8.555], [3.448, 2.837, 9.299], [7.683, 5.137, 8.961], [3.552, 8.196, 11.042], [4.848, 4.446, 7.683], [6.923, 8.059, 6.205], [3.56, 4.6, 5.429], [10.289, 6.278, 9.803], [5.274, 4.799, 12.113], [0.083, 6.417, 8.194], [1.692, 9.914, 9.662], [8.781, 2.547, 8.155], [8.257, 8.95, 15.273], [2.681, 4.415, 12.217], [1.067, 0.126, 14.621], [2.599, 10.178, 14.706], [0.452, 0.403, 6.027], [0.989, 2.781, 11.213], [10.4, 6.648, 6.584], [6.131, 1.59, 6.708], [0.921, 5.348, 10.485], [8.262, 9.001, 12.602], [1.228, 3.154, 5.632], [1.134, 4.304, 11.736], [7.602, 1.926, 7.267], [0.953, 1.858, 6.593], [9.887, 7.535, 10.799], [5.069, 4.354, 6.076], [8.874, 5.517, 9.966], [7.334, 7.778, 10.527], [7.894, 3.633, 11.896], [2.431, 1.623, 7.203], [10.278, 2.245, 7.647], [0.555, 1.383, 11.902], [8.139, 2.064, 11.389], [3.51, 1.493, 8.395], [5.62, 2.829, 5.756], [5.017, 1.381, 7.861], [8.469, 7.531, 11.683], [6.775, 4.758, 11.544], [8.871, 6.285, 6.097], [3.831, 5.291, 11.526], [1.015, 0.202, 10.896], [7.275, 6.494, 6.438], [7.65, 6.022, 12.214], [9.199, 8.62, 13.991], [2.263, 4.556, 7.693], [8.531, 4.134, 8.023], [4.738, 8.023, 9.935], [10.399, 9.663, 6.96], [6.222, 5.468, 5.684], [3.064, 0.186, 9.204], [0.052, 9.458, 14.029], [7.186, 9.444, 7.019], [1.497, 8.259, 17.276], [4.019, 10.415, 24.558], [4.538, 9.05, 16.27], [9.305, 8.386, 20.311], [9.255, 2.769, 22.557], [7.515, 7.975, 24.513], [7.521, 10.418, 24.561], [5.766, 4.016, 24.141], [5.554, 2.658, 20.317], [7.517, 1.358, 23.036], [9.514, 1.444, 18.861], [7.529, 1.924, 20.592], [4.016, 2.722, 24.508], [0.701, 0.2, 18.097], [4.021, 6.603, 23.035], [9.268, 0.239, 22.747], [10.027, 7.211, 15.774], [4.015, 5.166, 24.566], [0.714, 9.311, 19.868], [2.261, 2.762, 22.556], [0.521, 5.162, 24.571], [9.263, 8.016, 22.555], [5.77, 0.24, 22.744], [6.117, 4.558, 19.728], [8.994, 4.609, 19.591], [7.631, 6.992, 20.809], [2.228, 2.462, 20.374], [5.704, 7.091, 19.031], [0.826, 3.972, 20.295], [5.77, 9.268, 24.133], [5.764, 2.766, 22.553], [4.238, 5.62, 19.34], [7.516, 5.167, 24.57], [9.484, 2.781, 20.382], [2.36, 6.527, 19.284], [0.511, 2.72, 24.511], [9.265, 4.017, 24.145], [5.797, 8.371, 20.522], [5.769, 5.487, 22.751], [3.99, 1.526, 20.978], [7.518, 6.606, 23.041], [4.14, 6.796, 21.02], [6.973, 1.392, 12.256], [2.272, 9.264, 24.134], [0.522, 6.6, 23.038], [7.669, 0.55, 18.597], [3.732, 3.773, 19.873], [2.277, 8.012, 22.549], [7.51, 2.724, 24.514], [4.025, 7.973, 24.506], [9.269, 5.49, 22.758], [2.356, 8.183, 20.442], [4.018, 1.354, 23.033], [0.355, 5.622, 19.3], [0.365, 6.948, 20.9], [7.506, 9.55, 20.152], [0.483, 1.527, 21.028], [0.526, 7.971, 24.505], [6.497, 9.927, 17.365], [2.269, 5.484, 22.748], [9.269, 9.269, 24.138], [7.561, 4.615, 17.316], [4.967, 3.979, 14.9], [0.519, 10.411, 24.564], [7.428, 5.937, 18.866], [3.799, 8.741, 14.186], [2.954, 10.283, 18.037], [2.266, 0.236, 22.745], [0.517, 1.352, 23.038], [2.267, 4.016, 24.141], [0.557, 0.459, 16.133], [5.77, 8.015, 22.549], [9.217, 9.574, 18.106], [9.358, 7.115, 13.311], [8.22, 4.154, 14.614], [9.02, 5.193, 13.364], [8.363, 3.411, 16.29], [1.679, 1.786, 18.654], [4.843, 6.875, 14.794], [4.267, 5.348, 15.59], [6.394, 8.656, 15.905], [5.827, 9.388, 14.11], [7.698, 1.828, 16.823], [4.555, 0.129, 17.389], [7.261, 7.282, 17.0], [6.618, 10.167, 12.641], [5.985, 9.966, 10.991], [9.297, 7.06, 18.747], [5.626, 1.25, 18.814], [9.992, 3.385, 16.69], [8.884, 8.12, 16.992], [4.373, 1.373, 16.3], [2.497, 5.301, 15.54], [0.88, 5.581, 17.394], [2.136, 7.573, 14.722], [4.58, 5.366, 17.37], [4.036, 9.224, 20.25], [1.266, 6.948, 16.177]]}, "structure_after_r2SCAN": {"cell_angstrom": [10.5, 10.5, 30.0], "elements": "O O O O O O Si O O O O Si O Si O O O O O O Si Si O O O Si O O Si Si O O Si O O O Si Si O O O Si O Si O Si O O O O O Si Si Si O O Si Si O Si O Si O Si O O O Si O O O Si O O O Hf O O O Hf Hf Hf O O O Hf Hf O O O O O O O O O O O Hf O O Hf O Hf O Hf O O Hf Hf O O Hf O O Hf Hf Hf O O O O O Hf Hf Hf O O O O O O Hf O O O Hf Hf O O Hf Hf O O O O O Ga Mo O O Mo Ga O O Mo O Ga O O O O Ga O O O O O O Mo", "tags": "10001101011011010100010001101011110100110100101110011000110110110010001012112222121121221212222111111221211221212112211222212111121221121112221211111111111111111111111111", "positions_angstrom": [[0.242, 4.804, 12.994], [0.661, 9.747, 8.405], [6.392, 0.08, 6.14], [7.056, 6.276, 8.03], [9.48, 1.53, 12.056], [6.539, 4.671, 9.975], [3.548, 4.322, 8.652], [1.22, 1.503, 13.29], [1.014, 5.761, 5.782], [2.101, 8.552, 10.287], [3.752, 9.328, 12.244], [2.032, 4.522, 6.081], [3.524, 6.875, 11.879], [6.11, 8.884, 9.976], [0.21, 8.219, 6.287], [8.458, 2.167, 9.746], [8.786, 9.761, 7.13], [3.758, 5.321, 9.876], [6.623, 9.384, 8.555], [3.448, 2.837, 9.299], [7.683, 5.137, 8.961], [3.512, 8.27, 11.053], [4.848, 4.446, 7.683], [6.923, 8.059, 6.205], [3.56, 4.6, 5.429], [10.262, 6.369, 9.784], [5.322, 4.947, 12.119], [0.083, 6.417, 8.194], [1.665, 9.982, 9.66], [8.781, 2.547, 8.155], [8.47, 9.297, 15.126], [2.732, 4.447, 12.162], [1.206, 0.376, 14.464], [2.713, 10.389, 14.66], [0.452, 0.403, 6.027], [0.879, 3.005, 11.116], [10.4, 6.648, 6.584], [6.131, 1.59, 6.708], [0.938, 5.567, 10.54], [8.321, 9.237, 12.46], [1.228, 3.154, 5.632], [1.169, 4.472, 11.731], [7.602, 1.926, 7.267], [0.953, 1.858, 6.593], [9.797, 7.689, 10.649], [5.069, 4.354, 6.076], [8.882, 5.55, 9.956], [7.208, 7.853, 10.576], [7.978, 3.773, 11.88], [2.431, 1.623, 7.203], [10.278, 2.245, 7.647], [0.567, 1.58, 11.811], [8.181, 2.202, 11.386], [3.51, 1.493, 8.395], [5.62, 2.829, 5.756], [5.017, 1.381, 7.861], [8.448, 7.703, 11.618], [6.83, 4.873, 11.558], [8.871, 6.285, 6.097], [3.868, 5.359, 11.489], [0.975, 0.396, 10.795], [7.275, 6.494, 6.438], [7.716, 6.165, 12.193], [9.328, 8.923, 13.799], [2.263, 4.556, 7.693], [8.531, 4.134, 8.023], [4.665, 8.154, 9.912], [10.399, 9.663, 6.96], [6.222, 5.468, 5.684], [3.064, 0.186, 9.204], [0.214, 9.705, 13.825], [7.186, 9.444, 7.019], [1.926, 8.351, 16.95], [4.298, 11.017, 24.269], [4.712, 9.262, 16.286], [9.592, 8.894, 20.008], [9.535, 3.371, 22.268], [7.795, 8.577, 24.224], [7.8, 11.02, 24.272], [6.046, 4.618, 23.852], [5.814, 3.169, 20.051], [7.797, 1.96, 22.747], [9.692, 1.922, 18.624], [7.782, 2.449, 20.385], [4.296, 3.324, 24.219], [0.865, 0.787, 17.897], [4.301, 7.205, 22.746], [9.548, 0.841, 22.458], [10.248, 7.441, 15.632], [4.295, 5.768, 24.277], [0.992, 9.846, 19.57], [2.541, 3.364, 22.267], [0.801, 5.764, 24.282], [9.543, 8.618, 22.266], [6.05, 0.842, 22.455], [6.358, 5.088, 19.576], [9.276, 5.088, 19.311], [7.916, 7.507, 20.522], [2.484, 3.01, 20.078], [5.999, 7.538, 18.757], [1.072, 4.5, 20.124], [6.05, 9.87, 23.844], [6.044, 3.368, 22.264], [4.508, 6.136, 19.114], [7.796, 5.769, 24.281], [9.73, 3.29, 20.12], [2.624, 7.037, 19.081], [0.791, 3.322, 24.222], [9.545, 4.619, 23.856], [6.106, 8.863, 20.2], [6.049, 6.089, 22.462], [4.236, 2.053, 20.697], [7.798, 7.208, 22.752], [4.419, 7.432, 20.737], [6.972, 1.576, 12.213], [2.551, 9.866, 23.844], [0.802, 7.202, 22.749], [7.857, 0.98, 18.379], [3.996, 4.292, 19.615], [2.557, 8.614, 22.26], [7.79, 3.326, 24.224], [4.305, 8.575, 24.217], [9.549, 6.092, 22.469], [2.661, 8.746, 20.111], [4.297, 1.956, 22.744], [0.654, 6.109, 19.072], [0.654, 7.516, 20.63], [7.801, 10.066, 19.983], [0.755, 2.041, 20.732], [0.806, 8.573, 24.216], [6.678, 10.184, 17.335], [2.549, 6.086, 22.459], [9.548, 9.871, 23.849], [7.572, 4.83, 17.235], [5.318, 4.19, 14.877], [0.799, 11.013, 24.275], [7.708, 6.357, 18.608], [3.933, 8.961, 14.166], [2.98, 10.703, 17.773], [2.546, 0.838, 22.456], [0.797, 1.954, 22.749], [2.547, 4.618, 23.852], [0.641, 0.784, 15.932], [6.05, 8.617, 22.26], [9.444, 9.974, 17.918], [9.421, 7.38, 13.187], [8.229, 4.496, 14.505], [9.142, 5.473, 13.302], [8.43, 3.726, 16.139], [1.89, 2.387, 18.347], [5.038, 7.102, 14.603], [4.494, 5.572, 15.396], [6.601, 8.97, 15.833], [5.963, 9.631, 14.096], [7.895, 2.055, 16.534], [4.697, 0.368, 17.334], [7.567, 7.589, 16.795], [6.653, 10.353, 12.558], [5.971, 10.125, 10.935], [9.611, 7.497, 18.485], [5.876, 1.7, 18.595], [10.062, 3.812, 16.52], [9.185, 8.5, 16.779], [4.672, 1.528, 16.149], [2.732, 5.432, 15.24], [1.251, 5.777, 17.224], [2.314, 7.705, 14.401], [4.714, 5.8, 17.17], [4.384, 9.751, 19.708], [1.51, 7.08, 15.899]]}, "run_times": ["melt and quench of 2 cells with the learned potential PET-MAD, 64 runs (170 atoms): 2,516 to 6,238 s each on 4 vCPUs (AMD EPYC, Intel Xeon).", "r²SCAN relaxation, 128 runs (170 atoms): 104 to 777 s each on 16 vCPUs (AMD EPYC, Intel Xeon).", "HSE06 single point, 4 runs (170 atoms): 717 to 987 s each on 16 vCPUs (AMD EPYC, Intel Xeon)."]}